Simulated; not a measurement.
{"formula": "Ba2AlF7", "space_group": "C2/c", "property": "orbital make-up of the electronic states", "method": {"name": "r²SCAN, with Löwdin's projections of the states", "program": "our DFT code", "known_error": "In our tests on 61 crystals, our DFT code and VASP agreed within 0.05 eV on a centre and 1 point on a share nine times in ten, but another choice of orbitals often changes a share by 10 to 60% of itself, and typically moves a centre by 0.1 eV, or by 0.3 for an early metal's d and 0.7 for a metal's p."}, "notes": ["Our DFT code projects the states on free atoms' orbitals, made orthogonal by Löwdin's method, and our own script averages over energy, so counts and shares are approximate.", "A shell's centre is the mean energy of the middle 80% of its filled states, over all its element's atoms, and its marks are the means around their 10% and 90% points. Its count includes its share of the bonds, so a formally empty shell has one too.", "What a shell has below the lowest energy that is counted, as in the 2s bands of N, O and F, is left out, so its count can be short.", "Energies are from the valence-band top, and states are counted down to −12 eV, or −17 for Ba 5p. A shell may have gaps between its marks, so its centre is a mean and needn't be a level. Weight in a distant band can pull a mark far out, and the centre too.", "The shares of the highest filled and the lowest empty state are means over any states that are degenerate with them. Those within 0.3 eV can differ, since a flatter band nearby can outweigh that state.", "The empty d shell of Ba is projected on for the shares, and not for the counts.", "The d shell of Ba is wide enough to take in part of the neighbours' states, so its weight in the filled states can be too high.", "These states are calculated without spin–orbit coupling, which would split Ba 5p.", "The remaining notes are on the crystal's structure and ground state.", "The gap of a halide in r²SCAN is typically 25 to 35% too narrow, by our tests."], "caution": "Some of these results are doubtful; see the notes after them.", "structure": {"cell": {"a": 12.154, "b": 8.243, "c": 8.704, "beta": 132.98}, "sites": [["Ba", "8f", 0.1564, 0.1582, 0.218], ["Al", "4e", 0, 0.5865, 0.25], ["F", "4e", 0, 0.375, 0.25], ["F", "8f", 0.0951, 0.2929, 0.7113], ["F", "8f", 0.138, 0.0854, 0.4995], ["F", "8f", 0.1529, 0.4209, 0.028]], "relaxed_in": "r²SCAN", "starting_structure": "a calculated one from the Alexandria database"}, "values": {"filled_shells": {"Ba 5p": {"electrons_per_atom": 5.9, "centre_eV": -8.45, "lower_mark_eV": -8.7, "upper_mark_eV": -7.2}, "Al 3p": {"electrons_per_atom": 0.5, "centre_eV": -2.99, "lower_mark_eV": -4.3, "upper_mark_eV": -1.8}, "F 2p": {"electrons_per_atom": 5.8, "centre_eV": -1.49, "lower_mark_eV": -3.4, "upper_mark_eV": -0.2}}, "shares_within_0.3_eV_of_the_valence_band_top_percent": {"F 2p": 95, "Ba 5d": 2, "the rest": 3}, "shares_within_0.3_eV_of_the_conduction_band_bottom_percent": {"Ba 5d": 7, "F 2p": 2, "the rest": 91}, "shares_of_the_highest_filled_state_percent": {"F 2p": 97, "the rest": 3}, "shares_of_the_lowest_empty_state_percent": {"Ba 5d": 5, "F 2p": 1, "the rest": 94}}, "ground_state": {"method": "r²SCAN", "program": "our DFT code", "energy_above_hull_meV_per_atom": 78, "magnetic_order": "none"}, "notes_on_the_results": {"notes": ["The highest energy at which Ba 5p holds most of the states is −8.22 eV, and the next band begins 3.70 eV above that.", "The rest of the states lies in shells that aren't named, such as most elements' outer s, or in no orbital, as between the atoms. At the conduction-band bottom it is so large that the named shells are a poor description. Most metals' empty p shells aren't projected on, so their neighbours' counts and shares take in part of that weight."]}, "run_times": {"this_property": ["Our DFT code, r²SCAN single point with density of states, 2 runs (20 atoms, 5×5×5 k-mesh, 10×10×10 k-mesh for the density of states): 59 to 62 s each on 16 vCPUs (AMD EPYC).", "Of these, the runs added for the analysis of the shells (methods run: r²SCAN) used 17 vCPU-minutes.", "Of these, the runs added for the analysis of the band edges (methods run: r²SCAN) used 16 vCPU-minutes.", "A calculation may also rest on runs that weren't added for it."]}}